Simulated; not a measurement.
{"formula": "Li2CoCr2O6", "space_group": "C2/m", "property": "orbital make-up of the electronic states", "method": {"name": "r²SCAN+U (U = 2.3 eV on Co and 1 eV on Cr), with Löwdin's projections of the states", "program": "our DFT code", "known_error": "In our tests on eleven compounds of Cr to Ni, VASP's U, which acts on other orbitals than our DFT code's, gave the d states 1 to 9 points more of the valence edge, in one made the lowest empty state another band's, and moved the d states' centre up by up to 0.4 eV and the anion's p down by up to 0.6 in the five where those were compared, while another choice of orbitals often changes a share by 10 to 60% of itself."}, "notes": ["Our DFT code projects the states on free atoms' orbitals, made orthogonal by Löwdin's method, and our own script averages over energy, so counts and shares are approximate.", "A shell's centre is the mean energy of the middle 80% of its filled states, over all its element's atoms, and its marks are the means around their 10% and 90% points. Its count includes its share of the bonds, so a formally empty shell has one too.", "What a shell has below the lowest energy that is counted, as in the 2s bands of N, O and F, is left out, so its count can be short.", "Energies are from the Fermi level, and states are counted down to −12 eV. A shell may have gaps between its marks, so its centre is a mean and needn't be a level. Weight in a distant band can pull a mark far out, and the centre too.", "The U lowers the filled states of the shell that it acts on and raises the empty ones, so these figures depend on its size.", "Densities of states are of both spins, and are converged to about 5%, except beside narrow peaks and in dips. Those at the Fermi level are averaged over about 0.1 eV, so beside a steep edge they take in its tail.", "The rest of the states lies in shells that aren't named, such as most elements' outer s, or in no orbital, as between the atoms. Most metals' empty p shells aren't projected on, so their neighbours' counts and shares take in part of that weight.", "The remaining notes are on the crystal's structure and ground state.", "r²SCAN+U can choose the wrong magnetic order, or give one to a crystal that really has none."], "caution": "The crystal's structure or ground state is in some doubt; see the notes after the results.", "values": {"filled_shells": {"Co 3d": {"electrons_per_atom": 7.2, "centre_eV": -2.49, "lower_mark_eV": -5.5, "upper_mark_eV": -0.9}, "Cr 3d": {"electrons_per_atom": 4.0, "centre_eV": -2.87, "lower_mark_eV": -5.9, "upper_mark_eV": -0.4}, "O 2p": {"electrons_per_atom": 5.0, "centre_eV": -3.72, "lower_mark_eV": -5.8, "upper_mark_eV": -1.3}}, "states_at_the_fermi_level_per_eV_per_atom": 0.22, "mean_states_per_eV_per_atom_in_ranges_from_the_fermi_level": {"−1.5 to 0 eV": 0.63, "−0.3 to 0 eV": 0.24, "0 to 0.3 eV": 0.25, "0 to 1.5 eV": 0.061}, "shares_at_the_fermi_level_percent": {"Cr 3d": 53, "O 2p": 35, "Co 3d": 7, "the rest": 4}, "states_at_the_fermi_level_per_eV_per_atom_of_its_element": {"Co 3d": 0.17, "Cr 3d": 0.64, "O 2p": 0.14}}, "structure": {"cell": {"a": 12.614, "b": 2.873, "c": 5.808, "beta": 104.84}, "sites": [["Li", "4i", 0.3474, 0, 0.1855], ["Co", "2a", 0, 0, 0], ["Cr", "4i", 0.3392, 0, 0.6662], ["O", "4i", 0.1579, 0, 0.1001], ["O", "4i", 0.1765, 0, 0.5689], ["O", "4i", 0.4934, 0, 0.7817]], "relaxed_in": "r²SCAN+U (U = 2.3 eV on Co and 1 eV on Cr)", "starting_structure": "a calculated one from the Materials Project"}, "ground_state": {"method": "r²SCAN+U", "program": "our DFT code", "energy_above_hull_meV_per_atom": 75, "magnetic_order": "ferromagnetic", "kind_of_order_is_decided_in_this_method": false}, "notes_on_the_results": {"notes": ["Within 1.5 eV of the Fermi level the density of states, per eV and atom and averaged over about 0.1 eV, is highest (0.93) at −1.20 eV. It stays above half of that from −1.68 to −0.38 eV, which reaches beyond those 1.5 eV. Within 1.5 eV of the Fermi level it is lowest (0.000) at the upper end of that range.", "The remaining notes are on the crystal's structure and ground state.", "The magnetic order is undecided, since the lowest states are too close to rank with confidence.", "The electrons with a U may settle in several states, and this is the lowest that a search found in this cell.", "The ground state's Fermi level lies about 0.5 eV below a gap of about 2.1 eV, with 1 hole between them for every 11 atoms.", "The crystal comes out as a metal with its U, which suits insulators: a U favours moments, and an order of charges or orbitals that would open a gap can be missed."]}, "run_times": {"this_property": ["Our DFT code, r²SCAN+U single point with density of states (11 atoms, 1,183 k-points, 6,348-point k-mesh for the density of states, spin-polarised): 82 s on 16 vCPUs (AMD EPYC)."]}}